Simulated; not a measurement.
{"formula": "Na2LiInBr4", "space_group": "Cmcm", "property": "spin–orbit splittings at the band edges", "method": {"name": "r²SCAN with spin–orbit coupling", "program": "dft", "known_error": "In our tests on 11 semiconductors with no atom heavier than tellurium, r²SCAN's split-off energies were typically 5% under the measured ones (in Carrier and Wei, arXiv:cond-mat/0403409), while its gaps are usually too narrow, and its spin splittings have had only one test against measurement (Sakano et al., arXiv:1205.3005)."}, "notes": ["The bands, and so the gap, were made self-consistent with spin–orbit coupling, with no atom moved.", "The crystal has an inversion, which with time reversal keeps every level twofold, so no band's spins are split.", "Coordinates of k are in the reciprocal axes of the conventional cell.", "The remaining notes are on the crystal's structure and ground state.", "The gap of a halide in r²SCAN+rVV10 is typically 25 to 35% too narrow, by our tests."], "structure": {"cell": {"a": 4.229, "b": 14.342, "c": 14.5}, "sites": [["Na", "8f", 0, 0.3727, 0.0505], ["Li", "4c", 0, 0.8436, 0.25], ["In", "4c", 0, 0.119, 0.25], ["Br", "4a", 0, 0, 0], ["Br", "4c", 0, 0.436, 0.25], ["Br", "8f", 0, 0.2627, 0.6167]], "relaxed_in": "r²SCAN+rVV10", "starting_structure": "a calculated one from the Alexandria database"}, "values": {"r²SCAN_gap_without_the_coupling_eV": 3.8, "r²SCAN_gap_with_the_coupling_eV": 3.75, "valence_top_at": "near k = (0.03, 1, 0.5)", "conduction_bottom_at": "zone-boundary point k = (0.5, 0.5, 0)", "valence_spin_splitting_meV": 0, "valence_spin_splitting_coefficient_α_eV_Å": 0, "conduction_spin_splitting_meV": 0, "conduction_spin_splitting_coefficient_α_eV_Å": 0}, "ground_state": {"method": "r²SCAN+rVV10", "program": "dft", "energy_above_hull_meV_per_atom": 40, "magnetic_order": "none"}, "notes_on_the_results": {"notes": ["Without the coupling, neither edge is a threefold level that lies clear of the other bands, so no split-off energy is given."]}, "run_times": {"this_property": ["r²SCAN single point, 2 runs (16 atoms): 12 s (24 k-points) and 34 s (96 k-points) on 4 vCPUs (Intel Xeon).", "r²SCAN single point with band energies, 2 runs (16 atoms, 24 k-points): 9 s (bands at 60 k-points) and 12 s (bands at 29 k-points) on 16 vCPUs (Intel Xeon).", "r²SCAN+SOC single point with band energies (16 atoms, 24 k-points, with a search for the band edges over many further k-points): 22 s on 16 vCPUs (Intel Xeon).", "Together these used 15 vCPU-minutes."]}}